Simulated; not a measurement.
{"formula": "Cs2B12H12", "space_group": "Fm-3", "property": "Bader charges", "method": {"name": "r²SCAN, with Bader's analysis of the density", "program": "our DFT code", "known_error": "In our tests on over 100 crystals, our DFT code's and VASP's mean charges of an element differed by 0.01 e in the median, and by about 0.3 e at most, in perchlorates, where our DFT code's match a calculation with all the electrons."}, "notes": ["A Bader charge is not an oxidation state: in a salt it's usually smaller, and in an alloy it also counts how the atoms share the space.", "Our own script averages the atoms' charges, and gives any maximum of the density on a bond between two like atoms of a non-metal or metalloid to those atoms.", "The remaining notes are on the crystal's structure and ground state.", "The gap in r²SCAN is typically 20 to 30% too narrow, by our tests."], "values": {"mean_charges_e": {"Cs": 0.89, "B": 0.5, "H": -0.65}, "mean_basin_volumes_Å3": {"Cs": 37.5, "B": 6.7, "H": 11.7}}, "structure": {"cell": {"a": 11.272}, "sites": [["Cs", "8c", 0.25, 0.25, 0.25], ["B", "48h", 0, 0.0787, 0.1275], ["H", "48h", 0, 0.1338, 0.2184]], "relaxed_in": "r²SCAN", "starting_structure": "a measured one from the Crystallography Open Database"}, "ground_state": {"method": "r²SCAN", "program": "our DFT code", "energy_above_hull_meV_per_atom": 0, "magnetic_order": "none"}, "notes_on_the_results": {"notes": ["The basins leave out 17% of the cell, where the density is under 0.001 electrons per bohr³."]}, "run_times": {"this_property": ["Our DFT code, r²SCAN single point with Bader charges (26 atoms, 5×5×5 k-mesh): 22 s on 4 vCPUs (AMD EPYC)."]}}